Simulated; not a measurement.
{"formula": "SnSiF6", "space_group": "Fm-3m", "property": "band gap", "method": {"name": "HSE06, without phonons or spin–orbit coupling, but for the values that name the coupling", "program": "dft"}, "notes": ["The change that spin–orbit coupling makes to the gap is from HSE06 made self-consistent with it."], "caution": "The crystal's structure or ground state is in some doubt; see the notes after the results.", "values": {"band_gap_eV": 6.12, "gap_type": "indirect", "valence_top_at": "W", "conduction_bottom_at": "L", "least_direct_gap_eV": 6.4, "least_direct_gap_at": "L", "band_gap_with_spin_orbit_eV": 6.06, "least_direct_gap_with_spin_orbit_eV": 6.34}, "structure": {"cell": {"a": 8.188}, "sites": [["Sn", "4a", 0, 0, 0], ["Si", "4b", 0.5, 0.5, 0.5], ["F", "24e", 0.293, 0, 0]], "relaxed_in": "r²SCAN", "starting_structure": "a calculated one from the Alexandria database"}, "ground_state": {"method": "r²SCAN", "program": "dft", "energy_above_hull_meV_per_atom": 58, "band_gap_eV": 5.32, "band_gap_with_spin_orbit_eV": 5.25, "magnetic_order": "none"}, "notes_on_the_results": {"notes": ["The remaining notes are on the crystal's structure and ground state.", "The crystal lies 58 meV per atom above another structure of this formula, one built by analogy with a form of SnGeF₆, in space group C2/c."], "on_the_method": {"known_error": "In our tests on 19 halides to which it gave over 6 eV, HSE06 was 2 eV narrower than the measured gap on average."}}, "run_times": {"this_property": ["HSE06 single point (8 atoms, 4×4×4 k-mesh): 6 s on 16 vCPUs (AMD EPYC).", "HSE06 single point with band energies (8 atoms, 3×3×3 k-mesh, bands at 2 k-points): 9 s on 16 vCPUs (AMD EPYC).", "HSE06+SOC single point with band energies (8 atoms, 3×3×3 k-mesh, bands at 2 k-points): 17 s on 16 vCPUs (AMD EPYC).", "Together these used 8.5 vCPU-minutes."]}}